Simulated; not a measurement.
{"formula": "Ba5Au2O8", "space_group": "I4/mmm", "property": "infrared spectrum", "method": {"name": "r²SCAN, from the harmonic vibrations at Γ and the Born charges", "program": "dft", "known_error": "In our tests of r²SCAN on 200 measured infrared and Raman lines of 41 crystals, half of the frequencies were within 1.6% and nine in ten within 7%, soft ones worst, but no intensity was compared with a measurement."}, "notes": ["Only a few kinds of bond are examined in naming a mode's motion, so it may also stretch others.", "The lines are at their harmonic, transverse frequencies. Stability away from Γ wasn't calculated. Intensities are areas, averaged over directions and for a mole of the formula as it's written. A relative one has the largest as 100, and is null where symmetry forbids the line. Brackets give the direction of the field that is absorbed. Only the main shares of the kinetic energy are given.", "The values leave out spin–orbit coupling.", "The remaining notes are on the crystal's structure and ground state.", "In our tests on compounds of Rh, Ir, Pd, Pt or Au with oxygen or a halogen, the gap in r²SCAN was typically 30 to 50% narrower than HSE06's, which may itself be too wide."], "values": {"infrared_active_lines": 10, "strongest_line_cm-1": 481, "its_intensity_km_per_mol": 3786, "total_intensity_km_per_mol": 8277, "highest_polar_longitudinal_frequency_cm-1": 571, "lines": [{"frequency_cm-1": 61, "symmetry": "B1u", "relative_intensity": null, "raman_active": false, "kinetic_energy": "Ba 98%"}, {"frequency_cm-1": 63, "symmetry": "A2u (∥ c)", "relative_intensity": 1, "raman_active": false, "kinetic_energy": "Ba 94%"}, {"frequency_cm-1": 66, "symmetry": "A2g", "relative_intensity": null, "raman_active": false, "kinetic_energy": "Ba 98%"}, {"frequency_cm-1": 68, "symmetry": "Eu (⊥ c)", "relative_intensity": 5, "raman_active": false, "kinetic_energy": "Ba 83%"}, {"frequency_cm-1": 73, "symmetry": "B1g", "relative_intensity": null, "raman_active": true, "kinetic_energy": "Au 62%, Ba 33%", "motion": "shifts AuO₄ groups"}, {"frequency_cm-1": 89, "symmetry": "B2g", "relative_intensity": null, "raman_active": true, "kinetic_energy": "Ba 100%"}, {"frequency_cm-1": 99, "symmetry": "A2u (∥ c)", "relative_intensity": 8, "raman_active": false, "kinetic_energy": "Au 51%, Ba 47%"}, {"frequency_cm-1": 100, "symmetry": "Eg", "relative_intensity": null, "raman_active": true, "kinetic_energy": "Au 74%", "motion": "shifts AuO₄ groups"}, {"frequency_cm-1": 119, "symmetry": "A1g", "relative_intensity": null, "raman_active": true, "kinetic_energy": "Ba 100%"}, {"frequency_cm-1": 119, "symmetry": "B1g", "relative_intensity": null, "raman_active": true, "kinetic_energy": "Ba 67%, Au 32%"}, {"frequency_cm-1": 124, "symmetry": "Eu (⊥ c)", "relative_intensity": 16, "raman_active": false, "kinetic_energy": "Ba 62%, Au 31%"}, {"frequency_cm-1": 140, "symmetry": "Eg", "relative_intensity": null, "raman_active": true, "kinetic_energy": "Ba 81%"}, {"frequency_cm-1": 143, "symmetry": "Eu (⊥ c)", "relative_intensity": 11, "raman_active": false, "kinetic_energy": "Ba 95%"}, {"frequency_cm-1": 216, "symmetry": "Eg", "relative_intensity": null, "raman_active": true, "kinetic_energy": "O 93%", "motion": "turns AuO₄ groups"}, {"frequency_cm-1": 232, "symmetry": "A2g", "relative_intensity": null, "raman_active": false, "kinetic_energy": "O 98%", "motion": "turns AuO₄ groups"}, {"frequency_cm-1": 243, "symmetry": "B2u", "relative_intensity": null, "raman_active": false, "kinetic_energy": "O 100%", "motion": "bends AuO₄ groups"}, {"frequency_cm-1": 259, "symmetry": "B1u", "relative_intensity": null, "raman_active": false, "kinetic_energy": "O 98%", "motion": "turns AuO₄ groups"}, {"frequency_cm-1": 268, "symmetry": "A2u (∥ c)", "relative_intensity": 40, "raman_active": false, "kinetic_energy": "O 86%", "motion": "bends AuO₄ groups"}, {"frequency_cm-1": 312, "symmetry": "B1g", "relative_intensity": null, "raman_active": true, "kinetic_energy": "O 94%", "motion": "bends AuO₄ groups"}, {"frequency_cm-1": 312, "symmetry": "Eu (⊥ c)", "relative_intensity": 12, "raman_active": false, "kinetic_energy": "O 98%", "motion": "turns AuO₄ groups"}, {"frequency_cm-1": 314, "symmetry": "A1g", "relative_intensity": null, "raman_active": true, "kinetic_energy": "O 100%", "motion": "bends AuO₄ groups"}, {"frequency_cm-1": 315, "symmetry": "Eg", "relative_intensity": null, "raman_active": true, "kinetic_energy": "O 97%", "motion": "bends AuO₄ groups"}, {"frequency_cm-1": 325, "symmetry": "Eu (⊥ c)", "relative_intensity": 23, "raman_active": false, "kinetic_energy": "O 95%", "motion": "bends AuO₄ groups"}, {"frequency_cm-1": 332, "symmetry": "A1u", "relative_intensity": null, "raman_active": false, "kinetic_energy": "O 100%", "motion": "bends AuO₄ groups"}, {"frequency_cm-1": 424, "symmetry": "B2g", "relative_intensity": null, "raman_active": true, "kinetic_energy": "O 100%", "motion": "bends AuO₄ groups"}, {"frequency_cm-1": 480, "symmetry": "Eg", "relative_intensity": null, "raman_active": true, "kinetic_energy": "O 86%", "motion": "stretches Au–O antisymmetrically"}, {"frequency_cm-1": 481, "symmetry": "Eu (⊥ c)", "relative_intensity": 100, "raman_active": false, "kinetic_energy": "O 85%", "motion": "stretches Au–O antisymmetrically"}, {"frequency_cm-1": 486, "symmetry": "B1g", "relative_intensity": null, "raman_active": true, "kinetic_energy": "O 100%", "motion": "stretches Au–O antisymmetrically"}, {"frequency_cm-1": 507, "symmetry": "A2u (∥ c)", "relative_intensity": 0, "raman_active": false, "kinetic_energy": "O 100%", "motion": "stretches Au–O antisymmetrically"}, {"frequency_cm-1": 520, "symmetry": "B2u", "relative_intensity": null, "raman_active": false, "kinetic_energy": "O 100%", "motion": "stretches Au–O symmetrically"}, {"frequency_cm-1": 558, "symmetry": "A1g", "relative_intensity": null, "raman_active": true, "kinetic_energy": "O 100%", "motion": "stretches Au–O symmetrically"}]}, "structure": {"cell": {"a": 8.662, "c": 7.01}, "sites": [["Ba", "2a", 0, 0, 0], ["Ba", "8h", 0.2775, 0.2775, 0], ["Au", "4d", 0, 0.5, 0.25], ["O", "16n", 0, 0.2647, 0.2352]], "relaxed_in": "r²SCAN", "starting_structure": "a calculated one, made by putting other elements into a structure from the Materials Project or the Crystallography Open Database and relaxing it with the learned potential PET-OMat"}, "ground_state": {"method": "r²SCAN", "program": "dft", "energy_above_hull_meV_per_atom": 0, "magnetic_order": "none"}, "notes_on_the_results": {"notes": ["By symmetry, the optical modes are 3A1g + 4B1g + 2B2g + 5Eg, seen in Raman spectra alone; 4A2u + 6Eu, seen in infrared spectra alone; and A1u + 2A2g + 2B1u + 2B2u, seen in neither.", "The Born charges, as means over directions and each element's atoms, are 2.90 for Ba, 1.40 for Au and −2.16 for O. A line's dipole needn't follow from the mean Born charges, since their principal values run from 1.64 to 3.65 for Ba, from −0.38 to 2.28 for Au and from −2.88 to −1.77 for O."]}, "run_times": {"this_property": ["r²SCAN DFPT Γ-point phonons, permittivity and Born charges with their ground state (15 atoms, 4×4×4 k-mesh, further k-points of its own for the field's response): 43 s on 16 vCPUs (Intel Xeon)."]}}